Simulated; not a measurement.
{"formula": "Ca2WO5", "space_group": "P2_1/c", "property": "refractive index and optical absorption", "method": {"name": "r²SCAN by independent particles, moved to HSE06's gap, without excitons, local fields, phonons or spin–orbit coupling", "program": "dft", "known_error": "In our tests on 54 crystals with direct gaps over 1.2 eV, it missed the refractive index measured below the gap by 3% on average, while Abbe numbers were about a quarter too high, and absorption near the edge was often only half the measured."}, "notes": ["If p, d or f levels of W form a band edge, spin–orbit coupling mixes them, which can brighten a weak or forbidden transition, though not one that parity forbids, and can shrink the spread between polarisations.", "The onsets share the error of HSE06's gap. In our tests on 35 oxides of early transition metals to which it gave over 4 eV, HSE06's gap was always wider than the measured one, mostly an edge of absorption, by 1.0 eV on average.", "The remaining notes are on the crystal's structure and ground state.", "In a wide-gap oxide of Ti, V, Nb, Ta, Mo or W, the gap in r²SCAN is typically 0 to 15% below the measured edge of absorption, by our tests."], "caution": "Some of these results are doubtful; see the notes after them.", "values": {"refractive_index_at_long_wavelengths": 2.07, "electronic_permittivity": 4.3, "refractive_index_at_589_nm": 2.14, "refractive_index_at_589_nm_by_polarisation": {"at 6° from a": 2.04, "nearly perpendicular to the ab plane": 2.17, "along b": 2.2}, "birefringence_at_long_wavelengths": 0.137, "birefringence_at_589_nm": 0.154, "abbe_number": 24, "onset_of_direct_absorption_at_1_per_μm_eV": 4.39, "onset_above_band_gap_eV": 0.15, "onset_of_direct_absorption_at_10_per_μm_eV": 4.73, "direct_absorption_at_589_nm_per_μm": 0, "efficiency_of_an_ideal_solar_cell_0.5_μm_thick_by_direct_absorption_percent": 0.0}, "structure": {"cell": {"a": 7.435, "b": 5.285, "c": 11.062, "beta": 109.11}, "sites": [["Ca", "4e", 0.1542, 0.0812, 0.3137], ["Ca", "4e", 0.3406, 0.5103, 0.1292], ["W", "2a", 0, 0, 0], ["W", "2b", 0.5, 0, 0], ["O", "4e", 0.0055, 0.229, 0.6126], ["O", "4e", 0.1139, 0.7033, 0.6457], ["O", "4e", 0.2511, 0.1277, 0.0003], ["O", "4e", 0.3929, 0.6926, 0.9276], ["O", "4e", 0.4438, 0.1538, 0.8332]], "relaxed_in": "r²SCAN", "starting_structure": "a calculated one from the Materials Project"}, "ground_state": {"method": "r²SCAN", "program": "dft", "energy_above_hull_meV_per_atom": 41, "magnetic_order": "none"}, "notes_on_the_results": {"notes": ["Every transition is moved up by 1.02 eV, which makes the least direct gap 4.24 eV, as in HSE06. That is also its band gap.", "The transition across r²SCAN's least direct gap, at Γ, is weak: its Kane energy 2|p|²/m is 0.08 eV, as a mean over polarisations. The first transition at that point whose mean Kane energy is 1 eV or more lies 0.69 eV higher.", "Some polarisation reaches 1 per μm at 4.35 eV, and at 4.54 eV all of them do, a spread of 0.19 eV. The first polarisation lies along b and the last at 21° from a, 90° apart. In between, the strongest absorption falls back to 1.2 per μm, at 4.54 eV.", "Up to 11 eV, the mean ε₂, smoothed, has a peak of 7.4 at 5.7 eV.", "Spin–orbit coupling, which is left out, narrows the least direct gap by 0.06 eV, and may move the onsets by as much.", "The remaining notes are on the crystal's structure and ground state.", "Learned potentials relaxed some other structures of this formula and put them higher, and DFT didn't calculate them, so one may still be lower."]}, "run_times": {"this_property": ["HSE06 single point with band energies (32 atoms, 12 k-points, bands at 8 k-points): 22 s on 16 vCPUs (AMD EPYC 9R05).", "r²SCAN single point with independent-particle optics, 2 runs (32 atoms, 50 k-points): 30 s (1 k-point for the optics, 109 empty bands) and 8.5 min (151 empty bands) on 16 vCPUs (AMD EPYC).", "Together these used 2.5 vCPU-hours."]}}